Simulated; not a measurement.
{"formula": "Cu3NbSe4", "space_group": "P-43m", "property": "vacancy", "of": {"defect": "Se vacancy", "charge": 0}, "method": {"name": "r²SCAN supercell, relaxed in a fixed cell", "program": "dft", "known_error": "In 25 pure metals the vacancy's energy was 0.3 eV from the measured one on average and up to 1.1 eV off, and five vacancies other than O's in compounds with a gap were 0.2 to 1.1 eV too low; no alloy or metallic compound was checked, and of magnetic compounds only two oxides, whose O vacancies were 0.3 and 0.9 eV too high."}, "notes": ["It is in a supercell of 64 atoms that repeats every 11.3 Å.", "In the compound the chemical potential of Se is at most its element's, and wherever it is lower, the vacancy costs less by as much.", "Only the neutral defect was calculated, though in a crystal with a gap a charged one may cost less.", "The remaining notes are on the crystal's structure and ground state.", "r²SCAN puts Cu's and Ag's filled d levels too high, so such a compound's gap is typically 0.6 to 1.1 eV too narrow, and can close."], "values": {"formation_energy_with_its_atom_put_in_its_element_eV": 4.04, "the_same_with_no_atom_moved_eV": 4.18, "element_as": "trigonal Se (space group P3_121)", "change_of_net_moment_muB": 0.0}, "structure": {"cell": {"a": 5.663}, "sites": [["Cu", "3c", 0, 0.5, 0.5], ["Nb", "1b", 0.5, 0.5, 0.5], ["Se", "4e", 0.2505, 0.2505, 0.2505]], "relaxed_in": "r²SCAN", "starting_structure": "a calculated one from the Materials Project"}, "ground_state": {"method": "r²SCAN", "program": "dft", "energy_above_hull_meV_per_atom": 0, "magnetic_order": "none"}, "notes_on_the_results": {"notes": ["Relaxing moves the nearest atoms: 1 Nb by 0.19 Å outwards; 3 Cu by 0.13 Å inwards.", "The crystal's gap in r²SCAN is 1.54 eV, and the vacancy leaves no level deep in it, and no free electrons or holes. Its filled levels lie up to about 0.2 eV above the valence band, so any electrons that it frees lie there or lower.", "A learned potential (PET-OMat) gave DFT its first guess, and found no other low minimum by pushing the atoms around this vacancy."]}, "run_times": {"this_property": ["The learned potential PET-OMat, relaxations of a supercell with a vacancy (63 atoms, 1 defect position): 68 s on 16 vCPUs (AMD EPYC).", "r²SCAN relaxation in a fixed cell, 2 runs (4 k-points): 15 s (64 atoms, 4 steps) and 35 s (63 atoms, 11 steps) on 16 vCPUs (AMD EPYC).", "r²SCAN single point, 3 runs (63 atoms): from 26 s (4 k-points, spin-polarised) to 39 s (3×3×3 k-mesh) on 16 vCPUs (AMD EPYC), summing to 93 s.", "r²SCAN single point, 3 runs: from 5 s (8 atoms, 32 k-points) to 41 s (63 atoms, 4 k-points) on 4 vCPUs (AMD EPYC), summing to 55 s.", "Together these used 60 vCPU-minutes.", "Its runs, timed or not, include those on the perfect crystal, but not any shared ones behind its element's energy."]}}